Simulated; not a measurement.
{"formula": "Sc4SbTeSe2", "space_group": "P2/m", "property": "plasma frequency and Fermi velocity", "method": {"name": "r²SCAN", "program": "The DFT code and BoltzTraP2 26.3.1", "known_error": "In our tests on 28 metals, its plasma frequencies missed the measured ones by 13% in the median and were mostly too high, most of all in the magnets Fe and FeSn, at 1.7 and 2.6 times the measured."}, "notes": ["BoltzTraP2 interpolated the bands from 2232 irreducible k-points. The sums over the Fermi surface are at 300 K, without spin–orbit coupling. The plasma frequency is Drude's, unscreened. All electrons are taken to have one mean free path λ, which isn't calculated. Correlations that make electrons heavier are left out."], "structure": {"cell": {"a": 6.941, "b": 3.99, "c": 6.976, "beta": 109.22}, "sites": [["Sc", "2m", 0.2316, 0, 0.7203], ["Sc", "2n", 0.2481, 0.5, 0.2713], ["Sb", "1a", 0, 0, 0], ["Te", "1e", 0.5, 0.5, 0], ["Se", "1f", 0, 0.5, 0.5], ["Se", "1g", 0.5, 0, 0.5]], "relaxed_in": "r²SCAN", "starting_structure": "a calculated one from the Alexandria database"}, "values": {"plasma_frequency_eV": 3.36, "rms_fermi_velocity_1e5_m_per_s": 4.38, "resistivity_times_mean_free_path_1e-16_ohm_m2": 20.2, "lowest_plasma_frequency_eV": 2.83, "highest_plasma_frequency_eV": 3.63, "resistivity_times_mean_free_path_along_best_axis_1e-16_ohm_m2": 17.6, "resistivity_times_mean_free_path_along_worst_axis_1e-16_ohm_m2": 27.7}, "ground_state": {"method": "r²SCAN", "program": "dft", "energy_above_hull_meV_per_atom": 49, "magnetic_order": "none"}, "notes_on_the_results": {"notes": ["The plasma frequency is 3.63 eV along b, 3.56 at 7° from a and 2.83 at 7° from the normal to the ab plane, with a root mean square of 3.36. On their own k-mesh, these sums have 0.51 states per eV and atom at the Fermi level.", "The resistivity times λ is 17.6 × 10⁻¹⁶ Ω m² along b, 18.1 at 7° from a and 27.7 at 7° from the normal to the ab plane, with a harmonic mean of 20.2."]}, "run_times": {"this_property": ["r²SCAN single point with band energies, 7 runs (8 atoms, 250 k-points): from 11 s (bands at 320 k-points) to 45 s (bands at 2,232 k-points) on 16 vCPUs (AMD EPYC), summing to 2.2 min.", "BoltzTraP2, band interpolation and Boltzmann transport, 4 runs (8 atoms, 6 bands): from 3 s (113 irreducible k-points) to 23 s (2,232 irreducible k-points) on 4 vCPUs (AMD EPYC), summing to 33 s.", "Together these used 38 vCPU-minutes."]}}